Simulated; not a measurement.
{"formula": "Ca3TeO6", "space_group": "R-3", "property": "Bader charges", "method": {"name": "r²SCAN, with Bader's analysis of the density", "program": "our DFT code", "known_error": "In our tests on over 100 crystals, our DFT code's and VASP's mean charges of an element differed by 0.01 e in the median, and by about 0.3 e at most, in perchlorates, where our DFT code's match a calculation with all the electrons."}, "notes": ["A Bader charge is not an oxidation state: in a salt it's usually smaller, and in an alloy it also counts how the atoms share the space.", "Our own script averages the atoms' charges, and gives any maximum of the density on a bond between two like atoms of a non-metal or metalloid to those atoms.", "The values leave out spin–orbit coupling.", "The remaining notes are on the crystal's structure and ground state.", "The gap in r²SCAN is typically 20 to 30% too narrow, by our tests."], "caution": "The crystal's structure or ground state is in some doubt; see the notes after the results.", "values": {"mean_charges_e": {"Ca": 1.61, "Te": 3.44, "O": -1.38}, "mean_basin_volumes_Å3": {"Ca": 12.1, "Te": 8.3, "O": 14.7}}, "structure": {"cell": {"a": 5.771, "c": 13.804}, "sites": [["Ca", "3a", 0, 0, 0], ["Ca", "6c", 0, 0, 0.2691], ["Te", "3b", 0, 0, 0.5], ["O", "18f", 0.0421, 0.2887, 0.5821]], "relaxed_in": "r²SCAN", "starting_structure": "a calculated one from the Alexandria database"}, "ground_state": {"method": "r²SCAN", "program": "our DFT code", "energy_above_hull_meV_per_atom": 30, "magnetic_order": "none"}, "notes_on_the_results": {"notes": ["The remaining notes are on the crystal's structure and ground state.", "The crystal lies 30 meV per atom above another structure of this formula, one built by analogy with a form of Mg₃TeO₆, in space group R-3 too but with its atoms arranged differently.", "Another structure of this formula, one from the Materials Project in space group P2_1/c, lies 28 meV per atom below the crystal."]}, "run_times": {"this_property": ["Our DFT code, r²SCAN single point with Bader charges (10 atoms, 7×7×7 k-mesh): 14 s on 4 vCPUs (AMD EPYC)."]}}